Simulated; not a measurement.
{"title": "The binding of Cu–C pairs in fcc-Co", "host": {"structure": "face-centred cubic", "space_group": "Fm-3m (225)", "sites_in_the_supercell": 108, "its_shortest_side_Å": 10.5}, "method": "Plane-wave PAW DFT in VASP 6.6.1, at 0 K and with no zero-point energy, in one periodic supercell of the ideal crystal. The learned potential PET-MAD proposed starts, and r²SCAN relaxed them. PBEsol and RPBE are single points on those structures, scaled to each one's own volume, and might themselves prefer others. All three share r²SCAN's corrections for a denser k-mesh and for elastic images. Relaxations were at a fixed lattice, at 420 eV on a 2×2×2 shifted mesh. The pairs' began shaken, and any symmetry that they nearly ended with was then made exact. The guests' values are from final single points at 500 eV, on a 4×4×4 shifted mesh, with Gaussian smearing of 0.2 eV extrapolated to none. The denser mesh is 6×6×6 shifted, with r²SCAN's density held, so VASP warns of its stress and forces, which aren't used. The potential relaxed 33 placings of the pair, and r²SCAN 3 of those: the nearest few, and the potential's lowest. So a lower form, or a bound one further apart, can have been missed. Sites are compared without the correction for images, with a replaced atom going to the bulk. The host is ferromagnetic, and a negative moment is opposed to it.", "definitions": "A binding energy is the total energy of the two lone guests' cells, less that of the pair's cell and the perfect one, so it's positive where they attract. It's corrected for each cell's elastic energy with its periodic images, by point dipoles in an anisotropic continuum, from r²SCAN's stresses and stiffness in all three methods. Each guest is on the site that r²SCAN found lowest for it alone, of those listed as tried, and may shift in a pair. Only the lowest place of each sort is given, and another, such as a second kind of void, can lie within 0.03 eV. The host lacks only the atoms that the guests replace. No further vacancy, antisite or third guest takes part, and nothing precipitates, though any of those may lie far lower. Spins are collinear, with no spin–orbit coupling. A relaxation volume is that by which the free crystal would swell, and a moment is that in the atom's own sphere. A guest's neighbours are the host's atoms up to 0.35 Å beyond its nearest. A lone guest's offset of under 0.1 Å from its site may only be left from a shaken start.", "lab_check": "Pairs of a substitutional and an interstitial guest missed our mark against measurements. For O with Ti, V and Ta in Nb, r²SCAN binds too weakly by 0.19, 0.14 and 0.24 eV (27, 25 and 80%), so its mean error is 37% of their mean binding, where the mark was 30%. The signs and the order are right. Those measurements (Lauf and Altstetter, Acta Metall. 27, 1979) rest on a model of trapping in alloys of a few per cent. No other host, and no interstitial but O, was checked.", "known_errors": "The cell's size is probably the largest error. Going from 108 to 256 atoms moved r²SCAN's binding energy of the closest pair by 0.004 eV (2%) for Al–Al in Cu and 0.005 (10%) for Cu–Cu in Al, but by 0.08 (48%) for Ti–O in Al, whose greatest fell by 0.06 (60%). So one of under about 0.1 eV may be the cell's, even where the methods agree. Relaxing at the coarser settings can leave 0.02 eV, which is 20% of a weak binding of 0.1 eV. In five cases, denser meshes moved r²SCAN's by up to 0.024 eV (at most 14% of a case's largest), and the other two methods', with the shared correction, by up to 0.04 (at most 42%). In two, a higher cutoff with harder datasets moved them by up to 0.008 eV (5%). Those tests moved a lone guest's relaxation volume by up to 1.3 Å³ (20%). A harder search with the same potential, from another seed, found no lower pair in 6 of 6 cases. All these tests were in Al or Cu, but for one of the self-consistent mesh in Mo. Halving the smearing moves a binding energy by 0.005 eV on average (5% of a weak one), and by up to 0.025. No second code has repeated these values.", "host's_volume_per_atom_Å³": {"r²SCAN": 10.84, "PBEsol": 10.37, "RPBE": 11.2}, "lone_guests_in_r²SCAN": {"Cu": {"site": "in place of Co", "neighbours_Å": "12 Co at 2.50", "off_its_site_Å": 0.0, "Bader_charge": -0.15, "moment_μB": 0.03, "relaxation_volume_Å³": 0.2, "principal_elastic_dipoles_eV": [0.3, 0.3, 0.3]}, "C": {"site": "between the sites", "other_sites_tried_eV_above_it": {"off-centre in a vacancy of Co": 1.35}, "neighbours_Å": "6 Co at 1.86", "Bader_charge": -0.96, "moment_μB": -0.15, "relaxation_volume_Å³": 4.8, "principal_elastic_dipoles_eV": [6.2, 6.2, 6.2]}}, "pairs": [{"distance_Å": 1.93, "binding_energy_eV": {"r²SCAN": -0.012, "PBEsol": -0.31, "RPBE": -0.257}, "of_which_the_corrections_eV": {"for_images": 0.004, "to_the_densest_mesh": 0.003}, "r²SCAN": {"shared_neighbours": 4, "change_in_relaxation_volume_Å³": 1.1, "host's_largest_move_Å": 0.14, "Cu": {"neighbours_Å": "4 Co at 2.45, 4 Co at 2.53, 4 Co at 2.63", "off_its_site_Å": 0.11, "Bader_charge": 0.03, "moment_μB": -0.02}, "C": {"neighbours_Å": "1 Co at 1.83, 4 Co at 1.86", "Bader_charge": -0.94, "moment_μB": -0.14}}}, {"distance_Å": 3.04, "binding_energy_eV": {"r²SCAN": 0.055, "PBEsol": 0.047, "RPBE": 0.048}, "of_which_the_corrections_eV": {"for_images": 0.0, "to_the_densest_mesh": 0.001}, "r²SCAN": {"shared_neighbours": 3, "change_in_relaxation_volume_Å³": 0.0, "host's_largest_move_Å": 0.12, "Cu": {"neighbours_Å": "3 Co at 2.49, 6 Co at 2.51, 3 Co at 2.53", "off_its_site_Å": 0.01, "Bader_charge": -0.11, "moment_μB": 0.03}, "C": {"neighbours_Å": "3 Co at 1.86, 3 Co at 1.87", "Bader_charge": -0.96, "moment_μB": -0.15}}}, {"distance_Å": 3.95, "binding_energy_eV": {"r²SCAN": 0.036, "PBEsol": -0.019, "RPBE": -0.01}, "of_which_the_corrections_eV": {"for_images": 0.001, "to_the_densest_mesh": 0.001}, "r²SCAN": {"shared_neighbours": 1, "change_in_relaxation_volume_Å³": 0.3, "host's_largest_move_Å": 0.12, "Cu": {"neighbours_Å": "1 Co at 2.44, 1 Co at 2.49, 6 Co at 2.50, 4 Co at 2.51", "off_its_site_Å": 0.02, "Bader_charge": -0.15, "moment_μB": 0.04}, "C": {"neighbours_Å": "5 Co at 1.86, 1 Co at 1.87", "Bader_charge": -0.96, "moment_μB": -0.15}}}], "greatest_binding_energy_of_these_eV": {"r²SCAN": 0.055, "PBEsol": 0.047, "RPBE": 0.048}, "the_methods'_agreement": {"the_closest_form": "is within 0.02 eV of no binding in r²SCAN; repels in PBEsol and RPBE", "each_method's_lowest_form": "attracts in r²SCAN, PBEsol and RPBE", "methods_that_prefer_another_form_than_r²SCAN's_by_over_0.02_eV": "none"}, "pairing_constant": {"about": "The number of pairs over the product of the lone guests' numbers, all three counted per host atom, in a dilute solution at equilibrium. It's summed over the listed forms that bind, each by its number of orientations, and has no vibrational or magnetic entropy, so it's good only to an order of magnitude at best. It's less sure where a lone guest rattles on its site, as F does in Cu, whose 24 orientations could as well count as one. The guests may not move fast enough to reach it.", "log10_at_100_°C": {"r²SCAN": 2.1, "PBEsol": 1.5, "RPBE": 1.6}, "log10_at_400_°C": {"r²SCAN": 1.8, "PBEsol": 1.3, "RPBE": 1.3}}, "atoms_near_r²SCAN's_lowest_pair_Å": "Cu 0.00 0.00 0.00; C 1.75 1.75 -1.75; Co 1.78 1.78 0.11; Co -0.11 1.78 -1.78; Co 1.78 -0.11 -1.78; Co 1.76 1.76 -3.62; Co 3.62 1.76 -1.76; Co 1.76 3.62 -1.76; Co -1.76 0.01 1.76; Co -1.76 -1.76 -0.01; Co 0.01 -1.76 1.76; Co -1.77 1.78 0.00; Co 0.00 1.78 1.77; Co 1.78 0.00 1.77; Co -1.77 0.00 -1.78; Co 1.78 -1.77 0.00; Co 0.00 -1.77 -1.78; Co -0.01 3.53 0.01; Co 3.53 -0.01 0.01; Co -0.01 -0.01 -3.53; Co 3.54 3.54 0.01; Co -0.01 3.54 -3.54; Co 3.54 -0.01 -3.54; Co 3.54 3.54 -3.54", "doubts": ["r²SCAN overstates cobalt's moment, which may shift these energies. In this host it often binds close pairs with C or N far more strongly than the other two methods, by enough to change the sign."], "run_times": ["a reference's energy against its size, by r²SCAN in VASP (1 atoms): 170 s on 32 vCPUs (AMD EPYC).", "a reference's energy against its size, by PBEsol in VASP (1 atoms): 71 s on 32 vCPUs (AMD EPYC).", "a reference's energy against its size, by RPBE in VASP (1 atoms): 87 s on 32 vCPUs (AMD EPYC).", "a relaxation by r²SCAN at the quick settings, in VASP, 9 runs (108 to 109 atoms): 1,500 to 13,308 s each on 32 vCPUs (AMD EPYC, Intel Xeon).", "the strained host, for its stiffness, by r²SCAN in VASP, 6 runs (1 atoms): 1,172 to 3,256 s each on 32 vCPUs (AMD EPYC).", "tests of the perfect cell for a distortion and a moment, by r²SCAN in VASP (108 atoms): 7,159 s on 32 vCPUs (AMD EPYC).", "a single point by r²SCAN at the final settings, and on a denser mesh with its density held, in VASP, 7 runs (108 to 109 atoms): 2,373 to 25,196 s each on 32 vCPUs (AMD EPYC).", "a search with the learned potential PET-MAD, 6 runs: 54 to 109 s each on 8 vCPUs (AMD EPYC, Intel Xeon).", "a single point by PBEsol at the final settings, in VASP, 6 runs (108 to 109 atoms): 699 to 6,000 s each on 32 vCPUs (AMD EPYC, Intel Xeon).", "a single point by RPBE at the final settings, in VASP, 6 runs (108 to 109 atoms): 749 to 5,152 s each on 32 vCPUs (AMD EPYC, Intel Xeon)."]}